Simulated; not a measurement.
{"material": "amorphous Co₇₁B₂₉", "nominal_atomic_percent": {"B": 29.0, "Co": 71.0}, "how_its_cells_were_made": "The learned potential PET-OMat-S 1.0 cooled 4 melts of about 100 atoms (starting temperature 2300 to 2600 K) at 64 to 72 K/ps, with its pressure corrected to DFT's, to 45% of their starting temperature, and then to 300 K in a few ps. VASP, in r²SCAN at one k-point, with collinear spin from a ferromagnetic start, then relaxed each glass's atoms and volume at 0 K. So fast a quench leaves more disorder than a real glass has, and the composition may really crystallise or unmix.", "cell": "Number 2 of 4. One cell's values scatter about the glass's.", "atoms_in_the_cell": {"B": 29, "Co": 71}, "structure": {"method": "A learned potential's quench, relaxed in r²SCAN by VASP.", "cubic_cell_side_angstrom": 9.732, "positions_angstrom": {"B": [[2.3, 0.31, 3.97], [7.69, 6.15, 7.11], [2.25, 2.64, 8.94], [5.65, 1.48, 4.21], [6.17, 3.48, 8.23], [2.32, 7.08, 4.8], [3.12, 1.05, 8.88], [8.9, 2.12, 7.7], [7.11, 9.17, 7.25], [6.49, 7.23, 9.59], [4.96, 4.35, 5.08], [9.18, 3.92, 5.08], [9.05, 7.07, 4.31], [4.76, 7.91, 9.13], [1.29, 4.38, 5.18], [5.76, 7.65, 5.05], [8.53, 6.53, 0.29], [4.9, 7.3, 3.5], [4.49, 7.96, 6.26], [0.37, 9.37, 8.55], [6.83, 1.63, 5.5], [1.88, 4.95, 2.5], [8.09, 0.44, 1.86], [9.52, 8.91, 5.25], [7.92, 0.17, 5.2], [8.61, 2.94, 3.7], [2.7, 7.93, 6.36], [1.38, 7.53, 1.87], [1.7, 6.73, 8.54]], "Co": [[7.62, 2.83, 9.48], [6.33, 9.31, 9.11], [3.2, 4.08, 6.32], [4.33, 0.64, 2.66], [9.17, 5.72, 5.87], [0.5, 7.76, 7.12], [3.24, 1.84, 7.11], [1.64, 9.64, 5.89], [3.72, 2.25, 0.89], [7.54, 1.35, 3.51], [9.54, 5.66, 8.36], [0.68, 3.59, 3.35], [7.77, 3.9, 6.96], [6.01, 7.4, 7.44], [7.07, 1.42, 7.49], [1.31, 5.78, 0.84], [5.21, 1.71, 8.82], [7.22, 3.42, 2.17], [2.26, 1.92, 2.79], [3.66, 8.64, 4.55], [7.65, 8.35, 1.16], [4.79, 2.92, 2.94], [6.24, 1.12, 1.28], [2.28, 8.91, 8.37], [0.42, 7.81, 0.01], [5.19, 7.71, 1.55], [4.95, 5.87, 9.52], [0.17, 3.15, 9.16], [6.67, 5.71, 5.34], [8.33, 5.09, 3.56], [0.23, 9.38, 1.76], [0.58, 3.72, 6.92], [1.79, 5.95, 6.43], [4.12, 9.61, 0.36], [3.01, 7.3, 0.38], [4.39, 9.42, 7.62], [5.41, 5.03, 7.13], [8.97, 4.61, 1.08], [7.8, 7.88, 5.77], [4.15, 6.24, 5.2], [1.54, 0.98, 0.42], [1.62, 2.3, 5.29], [8.77, 2.06, 5.65], [8.17, 7.79, 8.39], [5.32, 2.7, 6.41], [3.03, 6.69, 2.86], [9.3, 2.12, 1.7], [0.98, 5.91, 3.99], [1.06, 1.38, 7.81], [6.73, 3.41, 4.54], [8.59, 0.6, 9.47], [2.07, 4.7, 8.61], [0.26, 0.97, 3.85], [8.45, 8.88, 3.51], [9.22, 6.9, 2.2], [3.06, 4.19, 3.92], [3.61, 4.76, 1.39], [3.63, 6.77, 7.75], [5.32, 5.22, 3.12], [1.63, 3.43, 1.12], [4.07, 3.72, 8.56], [2.61, 9.11, 2.05], [7.19, 5.32, 8.9], [6.94, 5.8, 1.49], [3.74, 1.5, 4.84], [6.06, 9.17, 3.37], [6.99, 7.05, 3.42], [5.6, 3.74, 0.64], [5.81, 9.63, 5.72], [9.01, 0.06, 6.97], [1.11, 8.32, 3.77]]}}, "density": {"method": "The volume that VASP's r²SCAN gave after the learned potential's quench.", "known_error": "Against 31 measured amorphous metals it was 3% high on average, and its root-mean-square error in a change was 9%.", "g_per_cm3": 8.1}}